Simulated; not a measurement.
{"formula": "La3ZnSi3", "space_group": "Imm2", "property": "relaxed structure and formation energy", "method": {"name": "r²SCAN", "program": "dft", "known_error": "On alloys and other crystals with few anions or none in our tests, it missed measured formation enthalpies by 0.05 eV per atom and volumes by 1.5% on average. Its competing phases and elements may have used any of our builds. Put on one zero, their energies agreed within 0.13 meV per atom in nine of ten, but about one magnetic run in fifty ended in another state."}, "notes": ["A learned potential took the relaxation's first steps, and DFT finished it. No distortion of lower symmetry was looked for, except any that an order of spins or orbitals brings, so the crystal may be unstable against one.", "The hull is built from a list of measured and predicted phases of these elements, in the same method. Most of those were relaxed by a learned potential and then loosely by DFT, which in a few left the potential's cell as it was.", "The states at the Fermi level are averaged over about 0.1 eV.", "A label such as La1 counts that element's sites, in the structure's order.", "The formation energy is relative to double hcp La, hcp Zn and diamond Si.", "Our list of phases has no other structure of this formula, so none was compared.", "r²SCAN can give a metal moments that are too large, or that the real one lacks, and can choose the wrong order."], "structure": {"cell": {"a": 4.085, "b": 4.49, "c": 18.725}, "sites": [["La", "2a", 0, 0, 0], ["La", "2a", 0, 0, 0.3711], ["La", "2b", 0, 0.5, 0.6815], ["Zn", "2b", 0, 0.5, 0.2502], ["Si", "2a", 0, 0, 0.5482], ["Si", "2a", 0, 0, 0.8203], ["Si", "2b", 0, 0.5, 0.1216]], "relaxed_in": "r²SCAN", "before_relaxation": {"source": "a calculated one from the Alexandria database", "space_group": "Imm2", "cell": {"a": 4.085, "b": 4.464, "c": 18.718}, "sites": [["La", "2a", 0, 0, 0], ["La", "2a", 0, 0, 0.3698], ["La", "2b", 0, 0.5, 0.6794], ["Zn", "2b", 0, 0.5, 0.2495], ["Si", "2a", 0, 0, 0.5457], ["Si", "2a", 0, 0, 0.8213], ["Si", "2b", 0, 0.5, 0.1197]]}}, "values": {"formation_energy_eV_per_atom": -0.755, "energy_above_hull_meV_per_atom": 17, "cohesive_energy_eV_per_atom": 4.65, "band_gap_eV": 0.0, "states_at_fermi_level_per_eV_per_atom": 0.43, "unenhanced_sommerfeld_coefficient_mJ_per_K2_per_mol_of_atoms": 1.02, "density_g_per_cm3": 5.48, "volume_Å3_per_atom": 24.53, "magnetic_order": "antiferromagnetic", "kind_of_order_is_decided_in_this_method": true, "net_moment_μB_per_formula_unit": 0.0, "dimensions_of_bonding": 3, "is_polar": true, "nearest_neighbours_Å": {"Zn–Si": 2.41, "Si–Si": 2.46, "La–Si": 3.17}, "neighbours": {"La1": "7 Si (4 at 3.17, 2 at 3.20 and 1 at 3.37 Å) and 6 La (4 at 3.88 and 2 at 3.97 Å)", "La2": "5 Si (4 at 3.18 and 1 at 3.32 Å), 2 Zn at 3.19 Å and 4 La at 3.88 Å", "La3": "8 Si (4 at 3.24, 2 at 3.36 and 2 at 3.43 Å), 4 Zn at 3.30 Å and 2 La at 3.97 Å", "Zn": "3 Si (1 at 2.41 and 2 at 2.43 Å) and 6 La (2 at 3.19 and 4 at 3.30 Å)", "Si1": "2 Si at 2.46 Å (112° apart) and 7 La (4 at 3.17, 1 at 3.32 and 2 at 3.36 Å)", "Si2": "2 Zn at 2.43 Å (115° apart) and 7 La (4 at 3.18, 1 at 3.37 and 2 at 3.43 Å)", "Si3": "1 Zn at 2.41 Å, 2 Si at 2.46 Å and 6 La (2 at 3.20 and 4 at 3.24 Å)"}, "lowest_mixture_of_other_formulas": [{"formula": "LaSi", "space_group": "Cmcm", "share_of_atoms": 0.571, "formation_energy_eV_per_atom": -0.809, "structure_is_from": "the Materials Project"}, {"formula": "LaZnSi", "space_group": "P6_3/mmc", "share_of_atoms": 0.429, "formation_energy_eV_per_atom": -0.723, "structure_is_by_analogy": true}], "energy_above_that_mixture_meV_per_atom": 17}, "notes_on_the_results": {"notes": ["The relaxed crystal is itself among the listed phases, one from Alexandria."]}, "run_times": {"relaxation_and_ground_state": ["The learned potential PET-MAD, first guess at the structure, which DFT may not use (7 atoms): 10 s on 4 vCPUs (AMD EPYC).", "r²SCAN single point (7 atoms, 64 k-points, spin-polarised): 11 s on 4 vCPUs (Intel Xeon 6975P-C).", "r²SCAN single point (7 atoms, 512 k-points, spin-polarised): 18 s on 16 vCPUs (AMD EPYC).", "r²SCAN relaxation (7 atoms, 243 k-points, spin-polarised, 5 steps): 20 s on 16 vCPUs (AMD EPYC).", "r²SCAN single point, 6 runs (7 atoms, light settings): from 17 s (320 k-points) to 50 s (320 k-points, spin-polarised) on 4 vCPUs (AMD EPYC), summing to 3.6 min.", "r²SCAN single point, 11 runs (spin-polarised): from 13 s (7 atoms, 480 k-points, light settings) to 63 s (14 atoms, 200 k-points, light settings) on 16 vCPUs (AMD EPYC), summing to 5.3 min.", "r²SCAN single point with band energies (14 atoms, 256 k-points, bands at 156 k-points, spin-polarised): 84 s on 16 vCPUs (AMD EPYC).", "Together these used 2.2 vCPU-hours."]}}